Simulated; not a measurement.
{"formula": "BaCaRh2N2", "space_group": "P-4m2", "property": "orbital make-up of the electronic states", "method": {"name": "r²SCAN, with Löwdin's projections of the states", "program": "our DFT code", "known_error": "In our tests on 61 crystals, our DFT code and VASP agreed within 0.05 eV on a centre and 1 point on a share nine times in ten, but another choice of orbitals often changes a share by 10 to 60% of itself, and typically moves a centre by 0.1 eV, or by 0.3 for an early metal's d and 0.7 for a metal's p."}, "notes": ["Our DFT code projects the states on free atoms' orbitals, made orthogonal by Löwdin's method, and our own script averages over energy, so counts and shares are approximate.", "A shell's centre is the mean energy of the middle 80% of its filled states, over all its element's atoms, and its marks are the means around their 10% and 90% points. Its count includes its share of the bonds, so a formally empty shell has one too.", "What a shell has below the lowest energy that is counted, as in the 2s bands of N, O and F, is left out, so its count can be short.", "Energies are from the Fermi level, and states are counted down to −12 eV, or −17 for Ba 5p. A shell may have gaps between its marks, so its centre is a mean and needn't be a level. Weight in a distant band can pull a mark far out, and the centre too.", "Densities of states are of both spins, and are converged to about 5%, except beside narrow peaks and in dips. Those at the Fermi level are averaged over about 0.1 eV, so beside a steep edge they take in its tail.", "The rest of the states lies in shells that aren't named, such as most elements' outer s, or in no orbital, as between the atoms. Most metals' empty p shells aren't projected on, so their neighbours' counts and shares take in part of that weight.", "The empty d shells of Ba and Ca are projected on for the shares, and not for the counts.", "The d shells of Ba and Ca are wide enough to take in part of the neighbours' states, so their weight at the Fermi level can be too high.", "These states are calculated without spin–orbit coupling, which would split Ba 5p."], "structure": {"cell": {"a": 3.763, "c": 7.772}, "sites": [["Ba", "1a", 0, 0, 0], ["Ca", "1d", 0, 0, 0.5], ["Rh", "2f", 0.5, 0.5, 0.2862], ["N", "2g", 0, 0.5, 0.2829]], "relaxed_in": "r²SCAN", "starting_structure": "a calculated one from the Open Quantum Materials Database"}, "values": {"filled_shells": {"Ba 5p": {"electrons_per_atom": 6.0, "centre_eV": -13.02, "lower_mark_eV": -13.9, "upper_mark_eV": -12.3}, "Rh 4d": {"electrons_per_atom": 8.0, "centre_eV": -2.33, "lower_mark_eV": -5.2, "upper_mark_eV": -0.8}, "N 2p": {"electrons_per_atom": 4.2, "centre_eV": -4.08, "lower_mark_eV": -6.2, "upper_mark_eV": -1.4}}, "states_at_the_fermi_level_per_eV_per_atom": 0.37, "mean_states_per_eV_per_atom_in_ranges_from_the_fermi_level": {"−1.5 to 0 eV": 0.67, "−0.3 to 0 eV": 0.44, "0 to 0.3 eV": 0.35, "0 to 1.5 eV": 0.34}, "shares_at_the_fermi_level_percent": {"Rh 4d": 50, "N 2p": 25, "Ba 5d": 9, "Ca 3d": 7, "the rest": 8}, "states_at_the_fermi_level_per_eV_per_atom_of_its_element": {"Ba 5d": 0.21, "Ca 3d": 0.15, "Rh 4d": 0.56, "N 2p": 0.28}}, "ground_state": {"method": "r²SCAN", "program": "our DFT code", "energy_above_hull_meV_per_atom": 6, "magnetic_order": "none"}, "notes_on_the_results": {"notes": ["Within 1.5 eV of the Fermi level the density of states, per eV and atom and averaged over about 0.1 eV, is highest (1.22) at the lower end of that range. Within 1.5 eV of the Fermi level it is lowest (0.31) at +0.85 eV."]}, "run_times": {"this_property": ["Our DFT code, r²SCAN single point with density of states, 2 runs (6 atoms, 500 k-points, 2,916-point k-mesh for the density of states): 54 to 55 s each on 4 vCPUs (AMD EPYC).", "Of these, the runs added for the analysis of the shells (methods run: r²SCAN) used 3.6 vCPU-minutes.", "Of these, the runs added for the analysis of the Fermi level (methods run: r²SCAN) used 3.7 vCPU-minutes.", "A calculation may also rest on runs that weren't added for it."]}}